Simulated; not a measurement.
{"series": "Capture at the levels of Al_Si–v_Si in 4H-SiC", "what_changes": "the charge", "about": "These values are gathered from the members' own records, and the series may have further members that aren't given here. A pair of members is compared in the methods that have both. The methods disagree on it if two put it in opposite orders, each by more than any stated margin, and it's otherwise too close to tell if one is within that margin. Signs are counted likewise. A percentage is null where the mean size is within the margin. Agreement between methods doesn't show that they're right.", "quantities": [{"quantity": "the level above the valence band, in eV", "methods_and_checks": ["DFT, in supercells of 120 to 224 sites, with the screened hybrid HSE06, r²SCAN with 1/ε∞ of exact exchange (DD-r²SCAN), the middle-range hybrid HISS and plain r²SCAN. Each has its own band edges and its own curves, along the line between the two charges' minima. A small v is a vacancy. HSE06's levels passed their lab check, missing 55 measured ones, mostly in Si, Ge and GaN, by 0.13 eV on average (10% of the gap), while HISS's and r²SCAN's failed it. HSE06's differences within a host missed by 0.14 eV, nearly their own mean size, its only three in oxides were about 0.4 eV too shallow, and no gate oxide or silicon nitride was checked."], "members": [{"member": "(0/-1)", "note": "It lies on the hexagonal site of Si and the quasi-cubic site of Si. Its own record has further notes. The search for starts, in HSE06 or r²SCAN, met a state well under its own lowest Al_Si–v_Si(0), at this charge or another, in which the host had rearranged further or another defect had formed. That state wasn't taken as a start. The search for starts, in HSE06 or r²SCAN, met a state well under its own lowest Al_Si–v_Si(-1), at this charge or another, in which the host had rearranged further or another defect had formed. That state wasn't taken as a start.", "HSE06": 0.61, "DD-r²SCAN": 0.62, "HISS": 0.72, "r²SCAN": 0.33}, {"member": "(-1/-2)", "note": "It lies on the hexagonal site of Si and the quasi-cubic site of Si. Its own record has further notes. The search for starts, in HSE06 or r²SCAN, met a state well under its own lowest Al_Si–v_Si(-1), at this charge or another, in which the host had rearranged further or another defect had formed. That state wasn't taken as a start.", "HSE06": 1.7, "DD-r²SCAN": 1.89, "HISS": 2.18, "r²SCAN": 1.3}, {"member": "(-2/-3)", "note": "It lies on the hexagonal site of Si and the quasi-cubic site of Si. Its own record has further notes.", "HSE06": 2.72, "DD-r²SCAN": 2.88, "HISS": 3.06, "r²SCAN": 2.34}], "agreement": {"margin": 0.03, "all methods": {"on_each_member's_sign": {"agree": 3, "disagree": 0}, "on_each_pair's_order": {"agree": 3, "disagree": 0}}, "DD-r²SCAN against HSE06": {"on_each_member's_sign": {"agree": 3, "disagree": 0}, "on_each_pair's_order": {"agree": 3, "disagree": 0}, "mean_difference": 0.12, "mean_absolute_difference_as_percent_of_the_mean_size": 7.2, "mean_absolute_difference_in_changes_between_members_as_percent_of_their_mean_size": 8.5}, "HISS against HSE06": {"on_each_member's_sign": {"agree": 3, "disagree": 0}, "on_each_pair's_order": {"agree": 3, "disagree": 0}, "mean_difference": 0.31, "mean_absolute_difference_as_percent_of_the_mean_size": 18.5, "mean_absolute_difference_in_changes_between_members_as_percent_of_their_mean_size": 17.5}, "r²SCAN against HSE06": {"on_each_member's_sign": {"agree": 3, "disagree": 0}, "on_each_pair's_order": {"agree": 3, "disagree": 0}, "mean_difference": -0.353, "mean_absolute_difference_as_percent_of_the_mean_size": 21.1, "mean_absolute_difference_in_changes_between_members_as_percent_of_their_mean_size": 5.7}}}, {"quantity": "the mean of the two charges' relaxation energies, in eV", "methods_and_checks": ["DFT, in supercells of 120 to 224 sites, with the screened hybrid HSE06, r²SCAN with 1/ε∞ of exact exchange (DD-r²SCAN), the middle-range hybrid HISS and plain r²SCAN. Each has its own band edges and its own curves, along the line between the two charges' minima. A small v is a vacancy. These missed their lab check: 20 in HSE06, mostly in GaN, were too large by 0.17 eV on average (53% of their mean), as an offset and not a factor, though changes within a host were good to 28%."], "members": [{"member": "(0/-1)", "note": "It lies on the hexagonal site of Si and the quasi-cubic site of Si. Its own record has further notes."}, {"member": "(-1/-2)", "note": "It lies on the hexagonal site of Si and the quasi-cubic site of Si. Its own record has further notes.", "HSE06": 0.23, "DD-r²SCAN": 0.24, "HISS": 0.26, "r²SCAN": 0.22}, {"member": "(-2/-3)", "note": "It lies on the hexagonal site of Si and the quasi-cubic site of Si. Its own record has further notes.", "HSE06": 0.35, "DD-r²SCAN": 0.37, "HISS": 0.41, "r²SCAN": 0.31}], "agreement": {"margin": 0.03, "all methods": {"on_each_member's_sign": {"disagree": 0}, "on_each_pair's_order": {"disagree": 0}}, "DD-r²SCAN against HSE06": {"on_each_member's_sign": {"disagree": 0}, "on_each_pair's_order": {"disagree": 0}, "mean_difference": 0.015, "mean_absolute_difference_as_percent_of_the_mean_size": 5.2, "mean_absolute_difference_in_changes_between_members_as_percent_of_their_mean_size": 8.3}, "HISS against HSE06": {"on_each_member's_sign": {"disagree": 0}, "on_each_pair's_order": {"disagree": 0}, "mean_difference": 0.045, "mean_absolute_difference_as_percent_of_the_mean_size": 15.5, "mean_absolute_difference_in_changes_between_members_as_percent_of_their_mean_size": 25.0}, "r²SCAN against HSE06": {"on_each_member's_sign": {"disagree": 0}, "on_each_pair's_order": {"disagree": 0}, "mean_difference": -0.025, "mean_absolute_difference_as_percent_of_the_mean_size": 8.6, "mean_absolute_difference_in_changes_between_members_as_percent_of_their_mean_size": 25.0}}}, {"quantity": "the classical barrier to capturing an electron, in eV, where the level is in the gap and the curves give one under 2.5", "methods_and_checks": ["DFT, in supercells of 120 to 224 sites, with the screened hybrid HSE06, r²SCAN with 1/ε∞ of exact exchange (DD-r²SCAN), the middle-range hybrid HISS and plain r²SCAN. Each has its own band edges and its own curves, along the line between the two charges' minima. A small v is a vacancy. These missed their lab check: half of 16 in HSE06 were 0.12 to 2.3 eV where the measured activation energy is under 0.09, so a high one doesn't show that the real capture is slow."], "members": [{"member": "(0/-1)", "note": "It lies on the hexagonal site of Si and the quasi-cubic site of Si. Its own record has further notes."}, {"member": "(-1/-2)", "note": "It lies on the hexagonal site of Si and the quasi-cubic site of Si. Its own record has further notes."}, {"member": "(-2/-3)", "note": "It lies on the hexagonal site of Si and the quasi-cubic site of Si. Its own record has further notes. HSE06's, DD-r²SCAN's and HISS's rest on an extended curve.", "HSE06": 0.0, "DD-r²SCAN": 0.04, "HISS": 0.02, "r²SCAN": 0.0}]}]}